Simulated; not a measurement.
{"formula": "Ba2ZnS3", "space_group": "Pnma", "property": "lattice thermal conductivity", "of": {"temperature_K": 300}, "method": {"name": "the phonons' Boltzmann equation with three-phonon, four-phonon and isotope scattering, and wave-like tunnelling between branches, on forces from r²SCAN+rVV10", "program": "The DFT code, phono3py 4.13 and FourPhonon 1.3, with our own scripts for the force constants", "known_error": "In our test of r²SCAN near 300 K on 44 crystals that are bonded in three dimensions, it lay typically 13% above single crystals' measured values and 50% above polycrystals', and one in ten was off by a factor of 2."}, "notes": ["The conductivity is a mean over directions, for the perfect lattice as it is at 0 K, whether or not that survives to this temperature.", "The force constants were fitted to the forces in 58 randomly displaced supercells, with Born charges found by perturbation theory with r²SCAN.", "The strongest bonds set the cubic forces' share, which says little of a loosely held atom.", "The carriers' medians are weighted by the heat that each mode carries, and that of the free path needn't be the product of the other two. These medians follow whichever modes still carry the heat, so more scattering can raise them.", "Branches are counted from the lowest at each wavevector.", "The phonons' mesh has 325 wavevectors, and a listed mode's share of the heat is that of all its equivalent wavevectors together. The modes nearest Γ also stand for the longer waves that the mesh misses, so their shares, and those of the lowest frequencies, depend on the mesh.", "Tunnelling between branches is in the conductivity, and is left out of the shares of the heat and of the medians.", "The grains' walls are taken to scatter every phonon. The values by axis within one grain have the bulk crystal's tunnelling.", "An element's sites are numbered in the order in which the structure lists them.", "Wavevectors q are in the reciprocal axes of the conventional cell.", "The remaining notes are on the crystal's structure and ground state.", "The gap in r²SCAN+rVV10 is typically 20 to 30% too narrow, by our tests."], "values": {"conductivity_W_per_m_K": 2.2, "conductivity_by_axis_W_per_m_K": {"a": 2.2, "b": 2.6, "c": 1.9}, "isotopically_pure_conductivity_W_per_m_K": 2.2, "conductivity_in_100_nm_grains_W_per_m_K": 1.5, "conductivity_by_axis_within_one_100_nm_grain_W_per_m_K": {"a": 1.4, "b": 1.9, "c": 1.2}, "frequency_below_which_heat_is_carried_in_100_nm_grains_cm-1": {"50%": 49, "90%": 106}, "percent_of_heat_by_the_lowest_three_branches_in_100_nm_grains": 50, "lattice_thermal_diffusivity_mm2_per_s": 1.5, "isochoric_heat_capacity_MJ_per_m3_K": 1.48, "heat_carriers": {"median_free_path_nm": 33, "median_speed_km_per_s": 2.2, "median_lifetime_ps": 14, "percent_of_heat_capacity_that_carries_half_the_heat": 0.73}, "frequency_below_which_heat_is_carried_cm-1": {"50%": 37, "90%": 87}, "percent_of_heat_by_frequency_cm-1": {"0 to 20": 13, "20 to 40": 38, "40 to 60": 23, "60 to 80": 12, "80 to 100": 6, "100 to 120": 3, "over 120": 5}, "percent_of_heat_by_branch": {"1": 20, "2": 19, "3": 25, "4": 4, "5": 5, "6": 2, "7 to 72": 25}, "modes_that_carry_the_most_heat": [{"branch": 3, "at": "q = (0, 0, 1/5)", "equivalent_wavevectors": 2, "frequency_cm-1": 23, "speed_km_per_s": 4.3, "lifetime_ps": 65, "percent_of_heat": 4.0}, {"branch": 3, "at": "q = (1/5, 0, 0)", "equivalent_wavevectors": 2, "frequency_cm-1": 25, "speed_km_per_s": 4.4, "lifetime_ps": 54, "percent_of_heat": 3.8}, {"branch": 3, "at": "q = (0, 1/13, 0)", "equivalent_wavevectors": 2, "frequency_cm-1": 26, "speed_km_per_s": 4.1, "lifetime_ps": 43, "percent_of_heat": 3.0}, {"branch": 3, "at": "q = (1/5, 0, 1/5)", "equivalent_wavevectors": 4, "frequency_cm-1": 34, "speed_km_per_s": 4.3, "lifetime_ps": 26, "percent_of_heat": 2.8}, {"branch": 3, "at": "q = (1/5, 1/13, 0)", "equivalent_wavevectors": 4, "frequency_cm-1": 35, "speed_km_per_s": 4.1, "lifetime_ps": 25, "percent_of_heat": 2.7}, {"branch": 1, "at": "q = (0, 1/13, 1/5)", "equivalent_wavevectors": 4, "frequency_cm-1": 18, "speed_km_per_s": 2.2, "lifetime_ps": 84, "percent_of_heat": 2.6}, {"branch": 3, "at": "q = (1/5, 1/13, 1/5)", "equivalent_wavevectors": 8, "frequency_cm-1": 42, "speed_km_per_s": 3.9, "lifetime_ps": 14, "percent_of_heat": 2.5}, {"branch": 1, "at": "q = (1/5, 1/13, 1/5)", "equivalent_wavevectors": 8, "frequency_cm-1": 23, "speed_km_per_s": 2.3, "lifetime_ps": 41, "percent_of_heat": 2.4}], "heat_capacity_weighted_anharmonic_linewidth_percent_of_frequency": 2.0, "cubic_forces_at_classical_thermal_displacements_percent_of_harmonic": 21, "four_phonon_percent_of_heat_carrying_phonons_scattering": 4, "tunnelling_percent_of_conductivity": 7}, "structure": {"cell": {"a": 12.024, "b": 4.188, "c": 12.596}, "sites": [["Ba", "4c", 0.0114, 0.25, 0.1741], ["Ba", "4c", 0.1732, 0.25, 0.5184], ["Zn", "4c", 0.2551, 0.25, 0.804], ["S", "4c", 0.1354, 0.25, 0.9474], ["S", "4c", 0.2759, 0.25, 0.2091], ["S", "4c", 0.44, 0.25, 0.8602]], "relaxed_in": "r²SCAN+rVV10", "starting_structure": "a measured one from the Crystallography Open Database"}, "ground_state": {"method": "r²SCAN+rVV10", "program": "dft", "energy_above_hull_meV_per_atom": 0, "magnetic_order": "none"}, "notes_on_the_results": {"notes": ["The conductivity would be 4% higher without four-phonon scattering, and 1% lower in the relaxation-time approximation.", "Our own correction for the longest sound waves, which phono3py's mesh samples poorly, gives 14% of the conductivity.", "Tunnelling isn't calculated again for the mean values without four-phonon scattering, with one isotope of each element and in grains, but is held at 0.16 W/(m K).", "By the fitted force constants, the lowest optical mode at Γ is 45 cm⁻¹, moving the atoms mostly along b, with 69% of its kinetic energy on Ba (52% on Ba1 and 16% on Ba2), 18% on S and 13% on Zn; and the lowest mode of the waves that double the cell, at q = (0, 0, 1/2), is 30 cm⁻¹, moving the atoms mostly along b, with 65% of its kinetic energy on Ba (37% on Ba1 and 28% on Ba2), 20% on S and 15% on Zn. Under 40 cm⁻¹ the fit can be off by tens of cm⁻¹, and can hide a weak instability.", "A separate calculation of its harmonic spectrum, by frozen waves, found no imaginary mode at its own wavevectors."]}, "run_times": {"this_property": ["Drawing of randomly displaced supercells: 4 s on 4 vCPUs (Intel Xeon).", "r²SCAN+rVV10 single point, 62 runs: from 11 s (96 atoms, 2 k-points) to 63 s (120 atoms, 2×2×2 k-mesh) on 16 vCPUs (AMD EPYC), summing to 32 min.", "r²SCAN DFPT permittivity and Born charges with their ground state (24 atoms, 32 k-points, further k-points of its own for the field's response): 51 s on 16 vCPUs (AMD EPYC).", "phono3py and FourPhonon, phonon Boltzmann transport with three-phonon scattering and randomly sampled four-phonon processes, after a fit of force constants to given forces (24 atoms, 325 three-phonon q-points): 7.8 min on 16 vCPUs (AMD EPYC).", "Together these used 11 vCPU-hours."]}}